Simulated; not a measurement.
{"formula": "Ru4InSb12", "space_group": "Im-3", "property": "Mössbauer parameters", "of": {"nucleus": "121Sb"}, "method": {"name": "r²SCAN", "program": "dft", "known_error": "In our tests its isomer shifts missed 16 measured ones by 0.5 mm/s on average, and its quadrupole couplings missed 83 measured ones of various elements, three of them Sb's, by 10% in the median."}, "notes": ["The parameters are for atoms at rest. Velocities are for the γ ray of 37.13 keV. The coupling is eQVzz, for the ground level's tabulated quadrupole moment Q of −543 mb (Stone, IAEA, INDC(NDS)-0833, 2021).", "The isomer shift is against InSb, from the density at the nucleus by a straight line that is fitted to the measured shifts of 16 sites. In our tests that line put InSb itself at +0.47 mm/s, and not at zero. How well it ranks similar crystals hasn't been tested.", "Spin–orbit coupling is left out, which can move the gradients at and beside In and Sb. In our tests it moved some heavy elements' by next to nothing, and Bi's in Bi₂Se₃ by over half."], "structure": {"cell": {"a": 9.362}, "sites": [["Ru", "8c", 0.25, 0.25, 0.25], ["In", "2a", 0, 0, 0], ["Sb", "24g", 0, 0.1573, 0.3408]], "relaxed_in": "r²SCAN", "starting_structure": "a calculated one from the Alexandria database"}, "values": {"sites": {"Sb": {"isomer_shift_mm_per_s": -0.67, "quadrupole_coupling_mm_per_s": 8.85, "Vzz_1e21_V_per_m2": -20.2, "asymmetry": 0.46, "Vzz_axis": "along ⟨100⟩"}}}, "ground_state": {"method": "r²SCAN", "program": "dft", "energy_above_hull_meV_per_atom": 71, "magnetic_order": "none"}, "notes_on_the_results": {"notes": ["By Löwdin's projections, Sb's valence shell holds 1.67 s and 3.20 p electrons, of which the p orbital along the axis of Vzz holds 1.17 electrons, and the two across it 1.02 each on average. These counts move charge from anions to cations, so they compare only between sites with like neighbours, and to about 0.03 electron. In our tests an imbalance of under 0.2 electron followed the gradient poorly. In a few test crystals an s electron was worth about −19 mm/s of shift, and a p electron +1."]}, "run_times": {"this_property": ["r²SCAN single point with electric field gradients (17 atoms, 8×8×8 k-mesh): 15 s on 16 vCPUs (Intel Xeon).", "r²SCAN single point with electric field gradients (17 atoms, 6×6×6 k-mesh): 26 s on 4 vCPUs (Intel Xeon).", "r²SCAN single point (17 atoms, 6×6×6 k-mesh): 98 s on 4 vCPUs (Intel Xeon).", "Together these used 12 vCPU-minutes."]}}